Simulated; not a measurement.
{"formula": "CsVO3", "space_group": "Pbcm", "property": "the gap in a hybrid made for molecules, with unscreened exchange at long range", "method": {"name": "a long-range corrected hybrid, starting from the crystal as relaxed in r²SCAN", "program": "dft", "settings": {"hybrid": "CAM-B3LYP"}, "run_in": "CAM-B3LYP", "as_run": ["The DFT code calculated the crystal as relaxed in r²SCAN, with no atom moved, in CAM-B3LYP, which has 19% exact exchange at short range and 65% at long range, with parameters fitted to molecules."], "in_general": "CAM-B3LYP (Yanai et al., 2004) and LC-ωPBE (Vydrov and Scuseria, 2006) lack a crystal's screening. Spin–orbit coupling and zero-point motion are left out. Allowing for those, in our tests CAM-B3LYP's gaps were 1 to 3 eV too wide in semiconductors and main-group oxides, and LC-ωPBE's 4 to 5, reaching 5 and 7 with partly filled d shells. CAM-B3LYP was within about 1 eV in alkali halides and alkaline-earth fluorides. The DFT code gives the levels and the moments. Our own scripts find the band edges, taking levels between the k-mesh's points from a like hybrid of shorter range."}, "notes": ["The DFT code calculated the crystal as relaxed in r²SCAN, with no atom moved, in CAM-B3LYP, which has 19% exact exchange at short range and 65% at long range, with parameters fitted to molecules."], "values": {"band_gap_by_CAM-B3LYP_in_eV": 7.92}, "structure": {"cell": {"a": 5.458, "b": 12.305, "c": 5.783}, "sites": [["Cs", "4d", 0.0859, 0.0977, 0.25], ["V", "4d", 0.4494, 0.8279, 0.25], ["O", "4c", 0.4588, 0.25, 0], ["O", "4d", 0.1514, 0.8471, 0.25], ["O", "4d", 0.4102, 0.4451, 0.25]], "relaxed_in": "r²SCAN", "starting_structure": "a measured one from the Crystallography Open Database"}, "notes_on_the_results": {"notes": ["Band gap (CAM-B3LYP): 7.92 eV, indirect, from a point near k = (0.5, 0, 0.36) to the zone-boundary point k = (0.5, 0, 0). The least direct gap is 7.94 eV, at the zone-boundary point k = (0.5, 0, 0). r²SCAN's own gap is 3.49 eV, and its least direct gap is 3.50 eV. Here k is in the reciprocal axes of the conventional cell."]}, "run_times": {"this_calculation": ["CAM-B3LYP single point (20 atoms, 18 k-points): 42 s on 16 vCPUs (AMD EPYC).", "The DFT code, double-range-separated hybrid single point with band energies (20 atoms, 18 k-points, bands at 7 k-points): 2.7 min on 16 vCPUs (Intel Xeon).", "Together these used 55 vCPU-minutes."]}}